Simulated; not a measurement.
{"series": "Loss of OMe2 from MCl4(OMe2) as a neutral molecule, in the gas", "what_changes": "the central atom, M", "about": "These values are gathered from the members' own records, and the series may have further members that aren't given here. A pair of members is compared in the methods that have both. The methods disagree on it if two put it in opposite orders, each by more than any stated margin, and it's otherwise too close to tell if one is within that margin. Signs are counted likewise. A percentage is null where the mean size is within the margin. Agreement between methods doesn't show that they're right.", "quantities": [{"quantity": "the reaction's enthalpy at 298 K, in kJ/mol", "methods_and_checks": ["Single points, in Gaussian bases, on PBE0-D3(BJ) structures, with shared vibrational and spin–orbit terms. CCSD(T) is in a triple-zeta basis, with MP2's correction to quadruple zeta. A member may never have been made. The check that follows covers only the members that are marked as within it. On 25 measured binding enthalpies of neutral ligands (mostly CO on transition metals, and amines and ethers on group 13), ωB97M-V is off by a mean of 13 kJ/mol (12%), and misses the marks that were set beforehand."], "members": [{"member": "TiCl4(OMe2)", "ωB97M-V": 39.2, "PBE0-D3(BJ)": 34.1, "r²SCAN-D4": 35.8, "ωB97M(2)": 41.3, "CCSD(T)": 43.7}, {"member": "ZrCl4(OMe2)", "ωB97M-V": 73.6, "PBE0-D3(BJ)": 64.7, "r²SCAN-D4": 65.7, "ωB97M(2)": 74.3, "CCSD(T)": 75.6}, {"member": "HfCl4(OMe2)", "ωB97M-V": 74.1, "PBE0-D3(BJ)": 64.6, "r²SCAN-D4": 65.6, "ωB97M(2)": 76.2, "CCSD(T)": 76.0}, {"member": "GeCl4(OMe2)", "note": "In the lowest form found, OMe2 is only loosely held, over 1.3 times the sum of the covalent radii from the centre.", "ωB97M-V": 15.1, "PBE0-D3(BJ)": 12.5, "r²SCAN-D4": 12.5, "ωB97M(2)": 14.2, "CCSD(T)": 14.6}, {"member": "SnCl4(OMe2)", "ωB97M-V": 37.8, "PBE0-D3(BJ)": 31.2, "r²SCAN-D4": 35.1, "ωB97M(2)": 36.9, "CCSD(T)": 36.4}], "agreement": {"margin": 4.0, "all methods": {"on_each_member's_sign": {"agree": 5, "disagree": 0}, "on_each_pair's_order": {"agree": 8, "disagree": 0, "too_close_to_tell": 2}}, "PBE0-D3(BJ) against ωB97M-V": {"on_each_member's_sign": {"agree": 5, "disagree": 0}, "on_each_pair's_order": {"agree": 8, "disagree": 0, "too_close_to_tell": 2}, "mean_difference": -6.54, "mean_absolute_difference_as_percent_of_the_mean_size": 13.6, "mean_absolute_difference_in_changes_between_members_as_percent_of_their_mean_size": 11.4}, "r²SCAN-D4 against ωB97M-V": {"on_each_member's_sign": {"agree": 5, "disagree": 0}, "on_each_pair's_order": {"agree": 8, "disagree": 0, "too_close_to_tell": 2}, "mean_difference": -5.02, "mean_absolute_difference_as_percent_of_the_mean_size": 10.5, "mean_absolute_difference_in_changes_between_members_as_percent_of_their_mean_size": 11.1}, "ωB97M(2) against ωB97M-V": {"on_each_member's_sign": {"agree": 5, "disagree": 0}, "on_each_pair's_order": {"agree": 8, "disagree": 0, "too_close_to_tell": 2}, "mean_difference": 0.62, "mean_absolute_difference_as_percent_of_the_mean_size": 2.8, "mean_absolute_difference_in_changes_between_members_as_percent_of_their_mean_size": 5.9}, "CCSD(T) against ωB97M-V": {"on_each_member's_sign": {"agree": 5, "disagree": 0}, "on_each_pair's_order": {"agree": 8, "disagree": 0, "too_close_to_tell": 2}, "mean_difference": 1.3, "mean_absolute_difference_as_percent_of_the_mean_size": 4.3, "mean_absolute_difference_in_changes_between_members_as_percent_of_their_mean_size": 9.3}}}, {"quantity": "the length of the bond that breaks, in Å", "methods_and_checks": ["Relaxed in PBE0-D3(BJ), in the DFT code. On 33 measured gas-phase bond lengths, PBE0-D3(BJ) is off by a mean of 0.009 Å (0.5%), and passes the marks that were set beforehand."], "members": [{"member": "TiCl4(OMe2)", "PBE0-D3(BJ)": 2.309}, {"member": "ZrCl4(OMe2)", "PBE0-D3(BJ)": 2.377}, {"member": "HfCl4(OMe2)", "PBE0-D3(BJ)": 2.354}, {"member": "SnCl4(OMe2)", "PBE0-D3(BJ)": 2.486}]}]}